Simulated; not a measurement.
{"formula": "CsNaTiO3", "space_group": "Cmcm", "property": "dielectric response", "method": {"name": "r²SCAN perturbation theory, at 0 K", "program": "dft", "known_error": "In our tests against measurements, in r²SCAN, electronic permittivities under 5, in transition metals' compounds, were typically 10% off (4 crystals), and static ones under 20 were 4% off (85, mostly measured at room temperature)."}, "notes": ["The indices and the reflectance, at normal incidence, hold well below the gap and above the vibrations, and the polarisability is by Clausius and Mossotti's relation. A single permittivity is a mean over directions, and the single index and the reflectance follow from the mean electronic permittivity. The principal indices are listed lowest first, and the birefringence is their spread.", "Tensors have x along a and y in the plane of a and b, and a Born tensor is that of the atom at its site's listed position, with a row for each direction of the field. An element's sites are numbered in the structure's order.", "The listed frequencies are harmonic, at Γ and transverse, with each degenerate set given once. Stability away from Γ wasn't calculated.", "The remaining notes are on the crystal's structure and ground state.", "In a wide-gap oxide of Ti, V, Nb, Ta, Mo or W, the gap in r²SCAN is typically 0 to 15% below the measured edge of absorption, by our tests."], "values": {"static_permittivity": 10.7, "electronic_permittivity": 3.41, "ionic_permittivity": 7.29, "refractive_index": 1.85, "principal_refractive_indices": [1.748, 1.831, 1.959], "birefringence": 0.211, "reflectance_below_the_gap": 0.089, "electronic_polarisability_Å3_per_formula_unit": 10.1, "static_permittivity_tensor": [[7.42, 0, 0], [0, 8.6, 0], [0, 0, 16.1]], "electronic_permittivity_tensor": [[3.05, 0, 0], [0, 3.35, 0], [0, 0, 3.84]], "born_charges_e": [{"site": "Cs", "mean": 1.37, "tensor": [[1.45, 0, 0], [0, 1.2, 0], [0, 0, 1.46]]}, {"site": "Na", "mean": 1.21, "tensor": [[1.36, 0, 0], [0, 1.22, 0], [0, 0, 1.05]]}, {"site": "Ti", "mean": 3.73, "tensor": [[2.52, 0, 0], [0, 3.2, 0], [0, 0, 5.48]]}, {"site": "O1", "mean": -1.97, "tensor": [[-1.37, 0, 0], [0, -2.97, 0], [0, 0, -1.57]]}, {"site": "O2", "mean": -2.17, "tensor": [[-1.98, 0, 0], [0, -1.32, -0.51], [0, -0.82, -3.21]]}], "infrared_active_frequencies_cm-1": [100, 103, 105, 177, 183, 209, 234, 270, 317, 353, 397, 548, 643, 771], "permittivity_that_each_adds": [0.39, 0.89, 0.17, 0.14, 0.53, 0.3, 0.73, 0.0, 2.88, 0.6, 0.05, 0.34, 0.1, 0.19], "other_optical_frequencies_cm-1": [41, 70, 81, 154, 162, 183, 195, 214, 217, 266, 276, 334, 392, 399, 440, 480, 579, 620, 807], "highest_polar_longitudinal_frequency_cm-1": 847}, "structure": {"cell": {"a": 6.007, "b": 11.207, "c": 5.627}, "sites": [["Cs", "4c", 0, 0.2317, 0.25], ["Na", "4c", 0, 0.9265, 0.25], ["Ti", "4c", 0, 0.5484, 0.25], ["O", "4c", 0, 0.7045, 0.25], ["O", "8e", 0.2885, 0, 0]], "relaxed_in": "r²SCAN", "starting_structure": "a calculated one from the Materials Project"}, "ground_state": {"method": "r²SCAN", "program": "dft", "energy_above_hull_meV_per_atom": 0, "magnetic_order": "none"}, "notes_on_the_results": {"notes": ["Of the 7.29 that the ions add to the mean permittivity, 2.88 comes from the vibration at 317 cm⁻¹ (kinetic energy 76% O and 21% Ti), 0.89 from that at 103 cm⁻¹ (46% Cs, 29% O and 22% Ti) and 0.73 from that at 234 cm⁻¹ (67% Na and 27% O). The lowest vibration that adds 0.1 or more is at 100 cm⁻¹ (46% Cs, 21% Ti, 19% O and 14% Na), and adds 0.39. The polar vibrations' mean frequency, weighted by what each adds and taken over inverse squares, is 185 cm⁻¹.", "The lowest optical vibration's kinetic energy is 72% Cs and 21% O, and the highest one's 74% O and 26% Ti.", "The structure's symmetry forbids piezoelectricity."]}, "run_times": {"this_property": ["r²SCAN DFPT Γ-point phonons, permittivity and Born charges with their ground state (12 atoms, 48 k-points, further k-points of its own for the field's response): 19 s on 16 vCPUs (AMD EPYC)."]}}